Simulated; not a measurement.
{"formula": "MnAsTe4", "space_group": "P2/m", "property": "magnetic ground state among collinear orders", "method": {"name": "r²SCAN+rVV10", "program": "dft", "known_error": "On metals of V to Ni other than oxides and halides in our tests, it told rightly whether a magnet has a net moment or is an antiferromagnet in 82 of 96, made strong magnets' net moments 14% too large on average, and gave moments to 13 of 22 that have no magnetic order. Its competing phases and elements may have used any of our builds. Put on one zero, their energies agreed within 0.13 meV per atom in nine of ten, but about one magnetic run in fifty ended in another state."}, "notes": ["The moments are spins alone, and a site's is that within a sphere whose radius is about 0.4 of its atom's shortest bond.", "A label such as Te1 counts that element's sites, in the structure's order.", "The values with spin–orbit coupling rest on a further run, with no atom moved and the spins started along c. All the others leave it out.", "The polarisation is averaged over about 0.1 eV.", "Moments that are too large can reverse the polarisation's sign, as they do in iron.", "In our tests, without rVV10, r²SCAN made most magnetic metals' net moments too large, a few by over half. A weak moment can be several times too large, and even a large one may not be real."], "caution": "Some of these results are doubtful; see the notes after them.", "structure": {"cell": {"a": 6.755, "b": 3.811, "c": 6.9, "beta": 110.78}, "sites": [["Mn", "1a", 0, 0, 0], ["As", "1f", 0, 0.5, 0.5], ["Te", "2m", 0.2608, 0, 0.7808], ["Te", "2n", 0.2481, 0.5, 0.2434]], "relaxed_in": "r²SCAN+rVV10", "starting_structure": "a calculated one from the Alexandria database"}, "values": {"magnetic_order": "ferromagnetic", "kind_of_order_is_decided_in_this_method": false, "net_moment_μB_per_formula_unit": 2.66, "magnetisation_T": 0.19, "site_moments_μB": {"Mn": 3.46, "Te1": -0.12, "Te2": -0.17}, "spin_polarisation_at_fermi_level_percent": 13, "with_spin_orbit": {"sizes_of_spin_moments_μB": {"Mn": 3.45, "Te": 0.14}, "net_spin_moment_μB_per_formula_unit": 2.66}, "without_it_on_the_same_k_points": {"sizes_of_spin_moments_μB": {"Mn": 3.44, "Te": 0.15}, "net_spin_moment_μB_per_formula_unit": 2.56}, "list_of_orders": [{"order": "parallel spins", "energy_meV_per_magnetic_atom": 0}, {"order": "spins opposed in none of the Mn–Mn pairs at 3.82 Å, half at 6.73 Å and none at 6.90 Å", "energy_meV_per_magnetic_atom": 4.2}, {"order": "spins opposed in none of the Mn–Mn pairs at 3.82 Å, all at 6.73 Å and none at 6.90 Å", "energy_meV_per_magnetic_atom": 5.0}, {"order": "spins opposed in none of the Mn–Mn pairs at 3.82 Å, none at 6.73 Å and all at 6.90 Å", "energy_meV_per_magnetic_atom": 31}, {"order": "spins opposed in all of the Mn–Mn pairs at 3.82 Å, none at 6.73 Å and all at 6.90 Å", "energy_meV_per_magnetic_atom": 35}]}, "ground_state": {"method": "r²SCAN+rVV10", "program": "dft", "energy_above_hull_meV_per_atom": 62}, "notes_on_the_results": {"notes": ["By their coarse meshes of k-points, the list's energies can be several meV off.", "The magnetic order is undecided, since the lowest states are too close to rank with confidence. One of them has opposed spins and no net moment, and the values are for another.", "This is the lowest state found from nine collinear starts. The list's distances and energies, per Mn, are from rougher runs with fewer k-points, on the structure relaxed from parallel spins. With the two compared states relaxed and with the full k-points, the best other state of short period (spins opposed in none of the pairs at 3.82 Å, all at 6.73 Å and none at 6.90 Å) lies 3.3 meV per Mn higher. An order that turns over less often, as with two layers up and two down, or unevenly, as with one spin in four, lies closer to parallel spins, at +2.9 meV per Mn with the full k-points, but isn't counted as the best other state. The list leaves out further states, from +41 up."]}}